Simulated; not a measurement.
{"reaction": "AlMe2(OiPr) + NH3 → AlMe2(NH2) + iPrOH", "what": "Exchange of OiPr in isopropoxodimethylaluminium (DMAI) with NH3, in the gas", "ligands": {"Me": "methyl", "OiPr": "isopropoxo", "NH2": "amido"}, "about": "Each species is calculated as one uncharged molecule in vacuum, in its lowest form found, whatever its form in a real solid, liquid or vapour. Molecules are chosen to fill series, and some have never been made.", "series": ["Exchange of OiPr in MMe2(OiPr) with NH3, in the gas", "Exchange of X in AlMe2X with NH3, in the gas", "Exchange of OiPr in AlMe2(OiPr) with a co-reactant, in the gas"], "method": {"program": "The DFT code, in Gaussian basis sets, with all electrons and scalar relativity (X2C).", "structures": "Shapes, conformers and spins were searched with the learned potential OrbMol-v2. The lowest few of each spin were then relaxed in PBE0-D3(BJ), which also gave the harmonic vibrations. That used x2c-TZVPPall on C and H, and the energies' basis on other atoms.", "energies": "Single points on those structures, each with a search for lower electronic states, in x2c-TZVPPall (quadruple zeta from K on) with added diffuse functions, and with no counterpoise correction. Open shells are unrestricted, and so is a singlet where that lowers it. Each species has the spin that is lowest in ωB97M-V, which is the main method. ωB97M(2) is a double hybrid.", "CCSD(T)": "On restricted Hartree–Fock orbitals, in x2c-TZVPPall, plus MP2's change on going to x2c-QZVPPall with added diffuse functions. Hf to Hg instead have cc-pwCVTZ-PP and cc-pwCVQZ-PP, with core potentials. The valence is correlated, with any shells just under it, and the rest is frozen. It isn't extrapolated to a complete basis.", "thermal_terms": "An ideal gas at 1 bar, of rigid rotors with PBE0-D3(BJ)'s unscaled harmonic vibrations. The entropy of modes under about 100 cm⁻¹ is damped by Grimme's formula. Only one conformer counts, so entropies and free energies of floppy molecules are rough. All the methods share these terms, and the spin–orbit shift.", "charges_and_bond_orders": "Intrinsic charges and spin populations come from the DFT code's own form of intrinsic atomic orbitals, and bond orders are Wiberg–Mayer indices in similar orbitals.", "spin_orbit_coupling": "Only degenerate radicals' first-order lowering is counted, from their PBE0 orbitals, or for a free atom from the DFT code's built-in PBE atom."}, "check_against_measurements": "This reaction counts as unchecked, as the check had too few cases like it. On 30 measured exchange enthalpies (nearly all the mean, per ligand, of replacing all of a centre's halides, methyls or hydrides with HF or water), ωB97M-V is off by a mean of 5 kJ/mol (11%), and passes the marks that were set beforehand.", "check_of_the_search": "Of 139 random reactions that were searched again, with 2.5 times the effort and other random starts, 0 of 263 species and 2 of 32 saddles came out over 4 kJ/mol lower. The largest fall in a barrier was 41 kJ/mol (13%). The reaction enthalpies moved by a mean of 0.1 kJ/mol (0.04%). That leaves out 1 whose repeat hadn't ended.", "products_less_reactants": {"enthalpy_at_298_K_kJ_per_mol": {"ωB97M-V": 43.4, "PBE0-D3(BJ)": 41.7, "r²SCAN-D4": 44.7, "ωB97M(2)": 43.9, "CCSD(T)": 44.8}, "agreement": "The 5 values agree on its sign. They span 3 kJ/mol, or 7% of ωB97M-V's.", "its_parts_kJ_per_mol": {"ωB97M-V electronic energy": 44.1, "spin–orbit shift": 0.0, "PBE0-D3(BJ) zero-point energy": 3.0, "heating to 298 K": -3.7}, "PBE0-D3(BJ)_entropy_at_298_K_J_per_mol_K": 16, "ωB97M-V_Gibbs_energy_at_1_bar_kJ_per_mol": {"298 K": 39, "500 K": 33, "700 K": 26}, "D3(BJ)_dispersion's_part_of_PBE0's_value_kJ_per_mol": 3.5}, "barrier": {"path": "One step, in the reactant's spin, in which one molecule of the co-reactant binds to the centre, and passes a hydrogen to the leaving ligand's donor atom. No other mechanism was searched, and one may be faster. Any complex of the two reactants isn't calculated here. Where a Lewis acid meets a base such as NH3 or H2O, the barrier from their complex can be higher by 100 kJ/mol or more.", "search": "It's the lowest found in 24 tries with the learned potential OrbMol-v2, refined in PBE0-D3(BJ). Only the potential's own saddle, which lies close by, was followed downhill to both sides.", "check_against_measurements": "This kind of step is unchecked, as the check had no such case. A check on 9 measured activation energies (of β-hydride elimination from alkyls of B, Al and Ga, and of the decay of SiH4, Si2H6 and GeH4) missed its marks, as only 5 gave a saddle in PBE0. With ωB97M-V added for such saddles, 9 of the same cases give one, and ωB97M-V is off by a mean of 10 kJ/mol (6.3%), and most on Si2H6, whose saddle lies under its products. Its changes between like molecules are 83% off, and too few are clear for a verdict.", "notes": ["The saddle lies below the separate reactants, which first bind to each other.", "In enthalpy the saddle lies below the separate products, so parting those takes more than this barrier."], "from_the_separate_reactants_to_the_saddle_without_tunnelling": {"enthalpy_at_298_K_kJ_per_mol": {"ωB97M-V": -25.1, "PBE0-D3(BJ)": -35.6, "r²SCAN-D4": -37.1, "ωB97M(2)": -23.1, "CCSD(T)": -24.5}, "agreement": "The 5 values agree on its sign. They span 14 kJ/mol, or 56% of ωB97M-V's.", "its_parts_kJ_per_mol": {"ωB97M-V electronic energy": -19.0, "spin–orbit shift": 0.0, "PBE0-D3(BJ) zero-point energy": 0.1, "heating to 298 K": -6.2}, "PBE0-D3(BJ)_entropy_at_298_K_J_per_mol_K": -166, "ωB97M-V_Gibbs_energy_at_1_bar_kJ_per_mol": {"298 K": 24, "500 K": 57, "700 K": 88}, "D3(BJ)_dispersion's_part_of_PBE0's_value_kJ_per_mol": -11.5}, "saddle_in_PBE0-D3(BJ)": {"imaginary_wavenumber_cm⁻¹": 918, "breaking": [{"bond": "N–H", "length_Å": 1.404, "order": 0.36}, {"bond": "Al–O", "length_Å": 1.911, "order": 0.42}], "forming": [{"bond": "O–H", "length_Å": 1.145, "order": 0.47}, {"bond": "Al–N", "length_Å": 1.922, "order": 0.57}], "moving_hydrogen's_intrinsic_charge_e": 0.36, "centre's_intrinsic_charge_e": 1.2, "atoms_Å": "Al 0.000 0.000 0.000; C -1.551 0.009 -1.193; H -2.431 0.451 -0.716; H -1.827 -0.998 -1.518; H -1.355 0.594 -2.097; C 0.780 1.647 0.733; H 0.071 2.156 1.394; H 1.041 2.365 -0.050; H 1.687 1.468 1.318; C 2.885 0.075 -2.104; C 2.757 -0.840 -0.907; C 3.508 -2.140 -1.088; O 1.378 -1.124 -0.700; H 3.932 0.324 -2.286; H 2.339 1.006 -1.941; H 2.483 -0.412 -2.994; H 3.146 -0.320 -0.021; H 3.387 -2.785 -0.216; H 3.133 -2.673 -1.964; H 4.575 -1.952 -1.226; N 0.057 -1.462 1.247; H 1.055 -1.632 0.274; H -0.672 -2.161 1.268; H 0.364 -1.301 2.196"}}, "rates": {"method": "Transition-state theory for this one path, with no tunnelling or recrossing, for a free precursor molecule in 100 Pa of the co-reactant. It's capped where the step or its reverse would outrun the collisions of hard spheres 5 Å across. Where the two bind by over about 90 kJ/mol, most of the precursor can be held as their complex, and reacts more slowly than this. It's the forward rate alone, in the high-pressure limit, so a small molecule at a reactor's pressure can be far slower, and a surface far faster. The rates aren't checked against measurements, and an error of 10 kJ/mol changes one 8-fold at 300 °C. The methods share their entropies, whose error can be tenfold too, and isn't in the spread.", "200 °C": {"log10_of_the_rate_per_s": {"ωB97M-V": 3.1, "PBE0-D3(BJ)": 3.3, "r²SCAN-D4": 3.0, "ωB97M(2)": 3.1, "CCSD(T)": 3.0}, "spread_across_methods_in_powers_of_ten": 0.3, "in_ωB97M-V": {"set_by": "the products' parting", "ΔH_kJ_per_mol": 43, "log10_of_the_prefactor_of_exp(−ΔH/RT)_per_s": 7.9}}, "300 °C": {"log10_of_the_rate_per_s": {"ωB97M-V": 3.8, "PBE0-D3(BJ)": 4.2, "r²SCAN-D4": 3.9, "ωB97M(2)": 3.7, "CCSD(T)": 3.8}, "spread_across_methods_in_powers_of_ten": 0.5, "in_ωB97M-V": {"set_by": "the saddle", "ΔH_kJ_per_mol": -24, "log10_of_the_prefactor_of_exp(−ΔH/RT)_per_s": 1.7}}, "400 °C": {"log10_of_the_rate_per_s": {"ωB97M-V": 3.6, "PBE0-D3(BJ)": 4.4, "r²SCAN-D4": 4.6, "ωB97M(2)": 3.5, "CCSD(T)": 3.6}, "spread_across_methods_in_powers_of_ten": 1.1, "in_ωB97M-V": {"set_by": "the saddle", "ΔH_kJ_per_mol": -23, "log10_of_the_prefactor_of_exp(−ΔH/RT)_per_s": 1.8}}}, "species": [{"species": "AlMe2(OiPr)", "name": "isopropoxodimethylaluminium (DMAI)", "formula": "C5H13AlO", "spin": "singlet", "starts_relaxed": {"by the learned potential": 32, "by DFT, until clearly higher": 3}, "in_PBE0-D3(BJ)": {"bonds_to_the_centre": [{"ligand": "Me", "count": 2, "distances_Å": {"Al–C": 1.944}, "bond_order": 0.83, "relaxed_force_constant_N_per_m": 237, "ligand's_intrinsic_charge_e": -0.38}, {"ligand": "OiPr", "count": 1, "distances_Å": {"Al–O": 1.697}, "bond_order": 0.82, "relaxed_force_constant_N_per_m": 389, "ligand's_intrinsic_charge_e": -0.49}], "angles_degrees": {"C–Al–C": [125], "C–Al–O": [116, 118]}, "centre's_charge_e": {"intrinsic": 1.26, "Bader": 2.36}, "dipole_moment_D": 0.89, "highest_filled_level_eV": -7.51, "orbital_gap_eV": 7.06, "zero_point_energy_kJ_per_mol": 444.2, "entropy_at_298_K_J_per_mol_K": 440, "strongest_harmonic_infrared_bands_[cm⁻¹,km/mol]": [[720, 120], [765, 130], [1066, 127], [1202, 150], [3127, 124]], "atoms_Å": "Al 0.000 0.000 0.000; C -1.861 -0.371 -0.423; H -2.332 -0.948 0.379; H -1.961 -0.948 -1.344; H -2.444 0.548 -0.528; C 0.615 1.293 1.327; H -0.212 1.831 1.797; H 1.281 2.037 0.880; H 1.185 0.806 2.124; C 3.123 -0.512 -2.158; C 2.566 -0.912 -0.805; C 3.035 -2.294 -0.392; O 1.161 -0.894 -0.857; H 4.215 -0.514 -2.149; H 2.783 0.488 -2.433; H 2.779 -1.211 -2.923; H 2.924 -0.188 -0.057; H 2.632 -2.560 0.587; H 2.689 -3.036 -1.115; H 4.125 -2.339 -0.340"}}, {"species": "NH3", "name": "ammonia", "formula": "H3N", "smiles": "N", "spin": "singlet"}, {"species": "AlMe2(NH2)", "name": "amidodimethylaluminium", "formula": "C2H8AlN", "spin": "singlet", "starts_relaxed": {"by the learned potential": 24, "by DFT, until clearly higher": 1}, "in_PBE0-D3(BJ)": {"bonds_to_the_centre": [{"ligand": "Me", "count": 2, "distances_Å": {"Al–C": 1.953}, "bond_order": 0.82, "relaxed_force_constant_N_per_m": 231, "ligand's_intrinsic_charge_e": -0.39}, {"ligand": "NH2", "count": 1, "distances_Å": {"Al–N": 1.774}, "bond_order": 0.97, "relaxed_force_constant_N_per_m": 379, "ligand's_intrinsic_charge_e": -0.4}], "angles_degrees": {"C–Al–C": [123], "C–Al–N": [118]}, "centre's_charge_e": {"intrinsic": 1.19, "Bader": 2.34}, "dipole_moment_D": 0.49, "highest_filled_level_eV": -7.24, "orbital_gap_eV": 6.79, "zero_point_energy_kJ_per_mol": 253.9, "entropy_at_298_K_J_per_mol_K": 344, "strongest_harmonic_infrared_bands_[cm⁻¹,km/mol]": [[419, 156], [757, 184], [838, 182], [1221, 59], [1567, 54]], "atoms_Å": "Al 0.000 0.000 0.000; C -0.128 -1.938 0.197; H -0.367 -2.213 1.229; H -0.928 -2.350 -0.425; H 0.798 -2.453 -0.071; C -1.532 1.200 0.164; H -1.250 2.255 0.125; H -2.255 1.025 -0.638; H -2.068 1.035 1.103; N 1.590 0.707 -0.344; H 2.445 0.187 -0.453; H 1.775 1.691 -0.452"}}, {"species": "iPrOH", "name": "isopropanol", "formula": "C3H8O", "smiles": "CC(C)O", "spin": "singlet"}], "run_times": ["search over shapes, conformers and spins, with the learned potential OrbMol-v2, 4 runs (4 to 20 atoms): 11 to 128 s each on 4 vCPUs (AMD EPYC).", "PBE0-D3(BJ) relaxations and vibrations, in the DFT code (20 atoms): 104 s on 8 vCPUs (AMD EPYC).", "single points in four functionals, with PBE0's charges and bond orders, in the DFT code, 2 runs (20 to 24 atoms): 52 to 67 s each on 8 vCPUs (AMD EPYC).", "PBE0-D3(BJ) relaxations and vibrations, in the DFT code, 3 runs (4 to 12 atoms): 7 to 25 s each on 4 vCPUs (AMD EPYC).", "single points in four functionals, with PBE0's charges and bond orders, in the DFT code, 3 runs (4 to 12 atoms): 15 to 47 s each on 4 vCPUs (AMD EPYC).", "CCSD(T) in a triple-zeta basis, and MP2 in a quadruple-zeta one, in the DFT code (20 atoms): 136 s on 16 vCPUs (AMD EPYC).", "CCSD(T) in a triple-zeta basis, and MP2 in a quadruple-zeta one, in the DFT code (4 atoms): 3 s on 4 vCPUs (AMD EPYC).", "CCSD(T) in a triple-zeta basis, and MP2 in a quadruple-zeta one, in the DFT code, 2 runs (12 atoms): 17 to 18 s each on 8 vCPUs (AMD EPYC).", "search for the saddle point, with the learned potential OrbMol-v2 (24 atoms): 607 s on 4 vCPUs (AMD EPYC).", "PBE0-D3(BJ) saddle search and vibrations, in the DFT code (24 atoms): 83 s on 8 vCPUs (AMD EPYC).", "CCSD(T) in a triple-zeta basis, and MP2 in a quadruple-zeta one, in the DFT code (24 atoms): 210 s on 32 vCPUs (AMD EPYC)."]}